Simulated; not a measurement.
{"formula": "BaRuAl3", "space_group": "Pm-3m", "property": "Bader charges", "method": {"name": "r²SCAN, with Bader's analysis of the density", "program": "our DFT code", "known_error": "In our tests on over 100 crystals, our DFT code's and VASP's mean charges of an element differed by 0.01 e in the median, and by about 0.3 e at most, in perchlorates, where our DFT code's match a calculation with all the electrons."}, "notes": ["A Bader charge is not an oxidation state: in a salt it's usually smaller, and in an alloy it also counts how the atoms share the space.", "Our own script averages the atoms' charges, and gives any maximum of the density on a bond between two like atoms of a non-metal or metalloid to those atoms.", "Electrons between the atoms, as in an electride, count as an atom's unless the density has a maximum there."], "structure": {"cell": {"a": 4.825}, "sites": [["Ba", "1a", 0, 0, 0], ["Ru", "1b", 0.5, 0.5, 0.5], ["Al", "3c", 0, 0.5, 0.5]], "relaxed_in": "r²SCAN", "starting_structure": "a calculated one from the Alexandria database"}, "values": {"mean_charges_e": {"Ba": 1.0, "Ru": -4.55, "Al": 1.18}, "mean_basin_volumes_Å3": {"Ba": 27.1, "Ru": 42.8, "Al": 14.2}}, "ground_state": {"method": "r²SCAN", "program": "our DFT code", "energy_above_hull_meV_per_atom": 91, "magnetic_order": "none"}, "run_times": {"this_property": ["Our DFT code, r²SCAN single point with Bader charges (5 atoms, 864 k-points): 8 s on 4 vCPUs (AMD EPYC)."]}}